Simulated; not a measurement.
{"formula": "RbNa2Np3S8", "space_group": "Cm", "property": "effective masses", "method": {"name": "r²SCAN+rVV10 without spin–orbit coupling or phonons, as the bare bands' conductivity masses, averaged over each edge's carriers at 300 K", "program": "The DFT code and BoltzTraP2 26.3.1"}, "notes": ["A carrier's mass is the harmonic mean over directions.", "The distance to the next band is the least at one k-point, among the states within 0.1 eV of the edge.", "A density-of-states mass is that of one band with both spins which would hold as many carriers.", "The moments are held in their order, which a real crystal may have lost at 300 K. Another order, even of nearly the same energy, can halve or double a heavy mass.", "In reality an actinide's 5f bands are much changed by spin–orbit coupling and by correlation, which are left out, so the figures for any edge that is made of them are only a rough guide.", "Coordinates of k are in the reciprocal axes of the conventional cell.", "The remaining notes are on the crystal's structure and ground state.", "A partly filled 5f shell has several states in r²SCAN, and a calculation can end in one that is up to 0.1 eV per atom above the lowest, with another gap and another ranking of the magnetic orders. An order of the 5f electrons can distort a crystal far more here than it really does: in our tests it strained a cubic one by 3.5%.", "The ground state's moments on neptunium are the spins alone, without the orbital moments that spin–orbit coupling brings. The real moments on neptunium, and their order, may be quite different, or they may vanish.", "r²SCAN puts the filled 5f levels of neptunium too high and the empty ones too low, so the real gap may be much wider than r²SCAN's.", "r²SCAN+rVV10 can choose the wrong magnetic order, or give one to a crystal that really has none."], "caution": "Some of these results are doubtful; see the notes after them.", "values": {"electron_mass_mₑ": 3.9, "electron_masses_by_direction_mₑ": {"along b": 2.6, "at 2° from a": 2.9, "at 2° from the normal to the ab plane": 47}, "electron_density_of_states_mass_mₑ": 5.0, "effective_density_of_conduction_states_at_300_K_per_cm3": 2.8e+20, "conduction_bottom_at": "near k = (0.02, 0.69, 0.04)", "distance_to_the_next_conduction_band_of_its_spin_eV": 0.08, "distance_to_the_conduction_bottom_of_the_other_spin_eV": 1.06, "hole_mass_mₑ": 6.1, "hole_masses_by_direction_mₑ": {"at 16° from a": 3.1, "along b": 9.8, "at 16° from the normal to the ab plane": 15}, "hole_density_of_states_mass_mₑ": 5.5, "effective_density_of_valence_states_at_300_K_per_cm3": 3.3e+20, "valence_top_at": "zone-boundary point k = (1, 0, 0)", "distance_to_the_next_valence_band_of_its_spin_eV": 0.0, "distance_to_the_valence_top_of_the_other_spin_eV": 0.59}, "structure": {"cell": {"a": 13.891, "b": 8.271, "c": 9.159, "beta": 130.77}, "sites": [["Rb", "2a", 0, 0, 0], ["Na", "2a", 0.3201, 0, 0.7813], ["Na", "2a", 0.6781, 0, 0.9267], ["Np", "2a", 0.6803, 0, 0.4161], ["Np", "4b", 0.4324, 0.2476, 0.4221], ["S", "2a", 0.4256, 0, 0.2088], ["S", "2a", 0.427, 0, 0.6046], ["S", "2a", 0.9314, 0, 0.2477], ["S", "2a", 0.9333, 0, 0.613], ["S", "4b", 0.1834, 0.2923, 0.2084], ["S", "4b", 0.1852, 0.2887, 0.6357]], "relaxed_in": "r²SCAN+rVV10", "starting_structure": "a calculated one from the Alexandria database"}, "ground_state": {"method": "r²SCAN+rVV10", "program": "dft", "energy_above_hull_meV_per_atom": 150, "magnetic_order": "ferromagnetic", "kind_of_order_is_decided_in_this_method": false}, "notes_on_the_results": {"notes": ["The gap of these bands, 0.62 eV, is well under HSE06's, 1.33, so their edges may be other states than the real ones, or have other shapes.", "The remaining notes are on the crystal's structure and ground state.", "The crystal's relaxation began in space group R3m with 14 atoms in the primitive cell, and didn't keep that symmetry.", "The magnetic order is undecided, since an order that lay near or below parallel spins in rougher runs has no final run on this structure."], "on_the_method": {"known_error": "We have no test on magnets or on bands as narrow as its electrons' and holes', whose masses depend strongly on the functional, and whose real carriers often hop as small polarons."}}, "run_times": {"this_property": ["r²SCAN+rVV10 single point with band energies, 6 runs (14 atoms, 120 k-points, spin-polarised): from 14 min (bands at 1 k-point) to 16 min (bands at 320 k-points) on 16 vCPUs, summing to 89 min.", "BoltzTraP2, band interpolation and Boltzmann transport (14 atoms, 10 bands, 574 irreducible k-points): 7 s on 4 vCPUs (Intel Xeon).", "Together these used 24 vCPU-hours."]}}